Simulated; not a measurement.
{"formula": "C15H15Cl2N3O4", "space_group": "P-1", "property": "band gap", "method": {"name": "HSE06, without phonons or spin–orbit coupling, but for the values that name the coupling", "program": "dft", "known_error": "In our tests on crystals of molecules or rare-gas atoms, HSE06's gap was 2 to 4.6 eV narrower than our G₀W₀'s and 3.8 narrower than one measured band gap, though 0.3 above one edge of absorption."}, "notes": ["Coordinates of k are in the reciprocal axes of the conventional cell."], "caution": "The crystal's structure or ground state is in some doubt; see the notes after the results.", "values": {"band_gap_eV": 4.45, "gap_type": "direct", "valence_top_at": "zone-boundary point k = (0, 0, 0.5)", "conduction_bottom_at": "zone-boundary point k = (0, 0, 0.5)", "least_direct_gap_eV": 4.45, "band_gap_with_spin_orbit_eV": 4.45}, "structure": {"cell": {"a": 8.256, "b": 9.583, "c": 11.783, "alpha": 84.47, "beta": 68.86, "gamma": 65.98}, "sites": [["C", "2i", 0.1065, 0.1932, 0.171], ["C", "2i", 0.1785, 0.5465, 0.5254], ["C", "2i", 0.199, 0.4007, 0.1079], ["C", "2i", 0.2021, 0.0833, 0.6014], ["C", "2i", 0.2159, 0.97, 0.5295], ["C", "2i", 0.239, 0.5182, 0.1357], ["C", "2i", 0.2479, 0.469, 0.9145], ["C", "2i", 0.2665, 0.1978, 0.55], ["C", "2i", 0.2835, 0.6075, 0.0395], ["C", "2i", 0.3044, 0.4246, 0.5847], ["C", "2i", 0.3103, 0.4973, 0.6923], ["C", "2i", 0.2994, 0.9696, 0.4038], ["C", "2i", 0.3562, 0.1911, 0.4241], ["C", "2i", 0.3527, 0.8224, 0.9644], ["C", "2i", 0.3724, 0.077, 0.3513], ["H", "2i", -0.0165, 0.2408, 0.1428], ["H", "2i", 0.0348, 0.6009, 0.591], ["H", "2i", 0.0753, 0.1367, 0.2556], ["H", "2i", 0.1743, 0.4973, 0.4475], ["H", "2i", 0.1664, 0.8823, 0.5712], ["H", "2i", 0.2268, 0.1121, 0.0999], ["H", "2i", 0.2151, 0.3481, 0.7987], ["H", "2i", 0.2365, 0.538, 0.2252], ["H", "2i", 0.2362, 0.6328, 0.4928], ["H", "2i", 0.2138, 0.9049, 0.9653], ["H", "2i", 0.4167, 0.2727, 0.3817], ["H", "2i", 0.4281, 0.8804, 0.9861], ["H", "2i", 0.4505, 0.3745, 0.5201], ["H", "2i", 0.4324, 0.761, 0.8754], ["H", "2i", 0.4415, 0.0723, 0.2536], ["O", "2i", 0.1535, 0.312, 0.1978], ["O", "2i", 0.2377, 0.3061, 0.6292], ["O", "2i", 0.3299, 0.7191, 0.0592], ["O", "2i", 0.3653, 0.6006, 0.6749], ["N", "2i", 0.2055, 0.3723, 0.9977], ["N", "2i", 0.2492, 0.4377, 0.8016], ["N", "2i", 0.2845, 0.5869, 0.929], ["Cl", "2i", 0.1112, 0.0813, 0.7584], ["Cl", "2i", 0.3133, 0.8332, 0.3097]], "relaxed_in": "r²SCAN+rVV10", "starting_structure": "a measured one from the Crystallography Open Database"}, "ground_state": {"method": "r²SCAN+rVV10", "program": "dft", "energy_above_hull_meV_per_atom": 303, "band_gap_eV": 3.6, "magnetic_order": "none"}, "notes_on_the_results": {"notes": ["Spin–orbit coupling doesn't change the gap in r²SCAN on this structure, and so is taken not to change HSE06's.", "The remaining notes are on the crystal's structure and ground state.", "The crystal's relaxation moved far from the starting structure.", "Its volume ends 9% smaller than in the measured structure from which it began. The calculation leaves out thermal and zero-point expansion."]}, "run_times": {"this_property": ["HSE06 single point with band energies (78 atoms, 12 k-points, bands at 6 k-points): 61 s on 32 vCPUs (Intel Xeon).", "r²SCAN single point, 2 runs (78 atoms): 15 s (18 k-points) and 51 s (60 k-points) on 16 vCPUs (Intel Xeon).", "r²SCAN single point with band energies, 2 runs (78 atoms, 18 k-points): 35 s (bands at 45 k-points) and 64 s (bands at 96 k-points) on 16 vCPUs (Intel Xeon).", "r²SCAN+SOC single point with band energies (78 atoms, 18 k-points, with a search for the band edges over many further k-points): 51 s on 16 vCPUs (Intel Xeon).", "Together these used 90 vCPU-minutes.", "Of these, the runs added for a study of the band edges with spin–orbit coupling (methods run: r²SCAN, r²SCAN+SOC) used 58 vCPU-minutes.", "A calculation may also rest on runs that weren't added for it."]}}